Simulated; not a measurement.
{"guest": "Pd", "face": "δ-Ni₂Si(100)", "about": "Pd in place of Ni, from the face inwards. That bears on whether it gathers at the face of a growing film of Ni2Si, or is buried in it. The face was cut from the crystal with a = 5.02, b = 3.71, c = 7.04 Å, with Ni outermost.", "method": "Plane-wave PAW DFT in VASP 6.6.1, with its usual datasets at 450 eV. rev-vdW-DF2 made the structures, from the proposals of the learned potential PET-MAD. RPBE, BEEF-vdW and r²SCAN+rVV10 are single points on those, with all lengths scaled to each one's own lattice. The face is an ideal one, in a small cell with no other defect, and energies are electronic unless they say otherwise. The slab is Ni40Si20, 11.9 Å thick with its lowest 24 atoms held, in a cell of 0.52 nm² by 25.6 Å. Its k-mesh is 3×3 for structures and 4×5 shifted for energies, which are extrapolated from a Gaussian smearing of 0.2 eV, and have a dipole correction. The slab's runs have no spin, and each state was tested for a magnet from one start in rev-vdW-DF2. As the clean slab relaxed, an atom moved by 0.44 Å from the ideal cut. Against rev-vdW-DF2's, lengths are +1.2% in RPBE, +0.7% in BEEF-vdW, -0.9% in r²SCAN+rVV10. The guest is counted from solid Pd, and the atom that it replaces from ferromagnetic solid Ni, which needn't be in equilibrium with this compound.", "search": "One Ni atom was replaced in each of 4 of its planes, which belong to 2 unlike sublattices. Energies are compared within each. At each site, PET-MAD relaxed 32 starts up to 1.5 Å off the site, and DFT the lowest one or two that stayed within 2.4 Å of it and left the other atoms on theirs. Any structure in which whole planes of the film had slid was set aside, even if lower, since these values are for the unfaulted film. The guest may be lower between the atoms, on top of the face, or where a neighbour has filled the site, none of which is sought here, and nor is any barrier.", "known_errors": ["Our check against measurements, mostly quoted ones, had only lone atoms in pure metals, with no halogen and only two on a lattice site. It added the interstitials' zero-point energies. For the deepest H's energy against the enthalpy of solution in the bulk, in 14 cases (H), rev-vdW-DF2 was off by a mean 0.11 eV (24% of their mean size), and by 21% in the changes between them, which met our mark. The first figure is 42% in RPBE, 52% in BEEF-vdW and 23% in r²SCAN+rVV10. For the face's state against the deepest, beside the enthalpy of segregation, in 15 cases (C, S, Si and H), rev-vdW-DF2 was off by a mean 0.29 eV (23% of their mean size), and by 56% in the changes between them, which missed our mark. The first figure is 25% in RPBE, 25% in BEEF-vdW and 30% in r²SCAN+rVV10. Those on a lattice site were off by 0.70 eV (50%) and 0.75 eV (79%), against measurements that we had marked beforehand as weak.", "In random samples, the differences between a case's states and tops moved by a mean 0.01 eV (1% of their mean size) and at most 0.10 eV, in 174 cases, with two more k-points each way in rev-vdW-DF2. Lone atoms' formation energies then moved by a mean 0.01 eV (1% of their mean size) and at most 0.14 eV, in 171 cases. The Bader charges' grid wasn't tested.", "Our DFT code, a second code with its own datasets, differed on the energies between states and tops by a mean 0.02 eV (1% of their mean size) and at most 0.14 eV, in 122 cases, and in r²SCAN+rVV10 by a mean 0.02 eV (1% of their mean size) and at most 0.15 eV, in 122 cases. It didn't repeat the formation energies.", "On lattice sites, a larger slab moved those differences in rev-vdW-DF2 by a mean 0.11 eV (13% of their mean size) and at most 0.53 eV, in 18 cases, and the formation energies by a mean 0.09 eV (5% of their mean size) and at most 0.59 eV, in 20 cases.", "Between the atoms, a larger slab moved those differences in rev-vdW-DF2 by a mean 0.08 eV (4% of their mean size) and at most 0.37 eV, in 9 cases, and the formation energies by a mean 0.05 eV (4% of their mean size) and at most 0.20 eV, in 9 cases.", "With three times the starts, on the same potential, 1 of 119 states and 1 of 15 tops were new or over 0.05 eV lower."], "sites": [{"site_under_the_outermost_atoms_Å": 0.0, "sublattice": "A", "the_guest_lies": "in the site", "formation_energy_eV": {"rev-vdW-DF2": -0.39, "RPBE": -0.47, "BEEF-vdW": -0.42, "r²SCAN+rVV10": -0.45, "range": "0.08 eV, 18% of their mean size", "signs": "agree"}, "energy_over_that_at_4.4_Å_eV": {"rev-vdW-DF2": -0.43, "RPBE": -0.51, "BEEF-vdW": -0.55, "r²SCAN+rVV10": -0.56, "range": "0.13 eV, 25% of their mean size", "signs": "agree"}, "in_rev-vdW-DF2": {"move_off_the_site_Å": 0.25, "height_over_the_clean_face's_outermost_atoms_Å": 0.25, "nearest_neighbours_Å": {"Si": [2.4, 2.43, 2.43], "Ni": [2.62, 2.62, 2.68, 2.74]}, "bader_charge_e": -0.44, "largest_move_of_a_film_atom_Å": 0.06, "it_and_its_neighbours_Å": "Pd 0.00 0.00 0.25; Si -1.96 -1.04 -0.67; Si 1.99 -1.06 -0.66; Si 0.25 2.24 -0.66; Ni -1.73 1.19 -1.32; Ni 0.00 -2.10 -1.32; Ni 0.61 0.32 -2.35; Ni 2.27 1.20 -0.69"}}, {"site_under_the_outermost_atoms_Å": 0.7, "sublattice": "B", "the_guest_lies": "in the site", "formation_energy_eV": {"rev-vdW-DF2": -0.2, "RPBE": -0.31, "BEEF-vdW": -0.23, "r²SCAN+rVV10": -0.23, "range": "0.11 eV, 45% of their mean size", "signs": "agree"}, "energy_over_that_at_3.8_Å_eV": {"rev-vdW-DF2": -0.43, "RPBE": -0.52, "BEEF-vdW": -0.54, "r²SCAN+rVV10": -0.54, "range": "0.11 eV, 22% of their mean size", "signs": "agree"}, "in_rev-vdW-DF2": {"move_off_the_site_Å": 0.48, "height_over_the_clean_face's_outermost_atoms_Å": -0.2, "nearest_neighbours_Å": {"Si": [2.36, 2.37, 2.37], "Ni": [2.65, 2.65, 2.68, 2.8]}, "bader_charge_e": -0.61, "largest_move_of_a_film_atom_Å": 0.1, "it_and_its_neighbours_Å": "Pd 0.00 0.00 -0.20; Si 2.05 1.08 -0.67; Si -2.11 0.99 -0.62; Si -0.37 -2.31 -0.62; Ni 0.03 2.06 -1.86; Ni 1.72 -1.14 -1.85; Ni -2.36 -1.25 0.02; Ni -1.62 -0.85 -2.32"}}, {"site_under_the_outermost_atoms_Å": 3.8, "sublattice": "B", "the_guest_lies": "in the site", "formation_energy_eV": {"rev-vdW-DF2": 0.24, "RPBE": 0.21, "BEEF-vdW": 0.31, "r²SCAN+rVV10": 0.3, "range": "0.10 eV, 38% of their mean size", "signs": "agree"}, "in_rev-vdW-DF2": {"move_off_the_site_Å": 0.07, "height_over_the_clean_face's_outermost_atoms_Å": -3.7, "nearest_neighbours_Å": {"Si": [2.37, 2.38, 2.38, 2.41], "Ni": [2.63, 2.63, 2.67, 2.67, 2.68, 2.73, 2.77, 2.77]}, "bader_charge_e": -0.76, "largest_move_of_a_film_atom_Å": 0.14, "it_and_its_neighbours_Å": "Pd 0.00 0.00 -3.70; Si -2.09 -1.10 -3.51; Si 1.98 -1.13 -3.02; Si 0.19 2.28 -3.02; Si -0.32 -0.17 -6.09; Ni -1.84 1.25 -2.30; Ni -0.01 -2.22 -2.30; Ni 1.64 -1.25 -5.40; Ni -0.10 2.06 -5.40; Ni 2.29 1.21 -4.39; Ni 1.73 0.91 -1.80; Ni -0.63 -2.45 -4.82; Ni -2.38 0.87 -4.82"}}, {"site_under_the_outermost_atoms_Å": 4.4, "sublattice": "A", "the_guest_lies": "in the site", "formation_energy_eV": {"rev-vdW-DF2": 0.05, "RPBE": 0.04, "BEEF-vdW": 0.13, "r²SCAN+rVV10": 0.12, "range": "0.09 eV, of values near zero", "signs": "agree"}, "in_rev-vdW-DF2": {"move_off_the_site_Å": 0.07, "height_over_the_clean_face's_outermost_atoms_Å": -4.34, "nearest_neighbours_Å": {"Si": [2.42, 2.42, 2.5, 2.69, 2.69], "Ni": [2.6, 2.6, 2.65, 2.67, 2.69, 2.72, 2.72, 2.72]}, "bader_charge_e": -0.52, "largest_move_of_a_film_atom_Å": 0.21, "it_and_its_neighbours_Å": "Pd 0.00 0.00 -4.34; Si -0.38 1.95 -5.72; Si 1.40 -1.41 -5.72; Si 2.02 1.06 -3.33; Ni 1.71 -1.23 -2.81; Ni -0.05 2.10 -2.81; Ni -2.27 -1.20 -3.70; Ni -0.65 -0.34 -6.90; Si -2.09 1.01 -2.98; Si -0.35 -2.30 -2.98; Ni 1.61 0.85 -6.32; Ni -2.38 0.86 -5.34; Ni -0.63 -2.45 -5.34; Ni -0.62 -0.33 -1.71"}}], "doubts": ["Some of these results are doubtful; see the notes after them."], "notes_on_the_results": {"doubts": ["The clean slab may be a magnet, as its test with spin gave no usable energy."]}, "run_times": ["rev-vdW-DF2 single points on a crystal at several volumes in VASP, 3 runs (1 to 12 atoms): 356 to 1,033 s each on 16 vCPUs (AMD EPYC).", "RPBE single points on a crystal at several volumes in VASP, 3 runs (1 to 12 atoms): 25 to 621 s each on 16 vCPUs (AMD EPYC).", "BEEF-vdW single points on a crystal at several volumes in VASP, 3 runs (1 to 12 atoms): 225 to 1,097 s each on 16 vCPUs (AMD EPYC, Intel Xeon).", "r²SCAN+rVV10 single points on a crystal at several volumes in VASP, 3 runs (1 to 12 atoms): 84 to 1,146 s each on 16 vCPUs (AMD EPYC).", "a search with the learned potential PET-MAD, 5 runs (60 atoms): 44 to 59 s each on 16 vCPUs (AMD EPYC, Intel Xeon).", "rev-vdW-DF2 relaxation of a slab in VASP, with the learned potential PET-MAD choosing the steps, 6 runs (60 atoms): 646 to 1,276 s each on 16 vCPUs (AMD EPYC, Intel Xeon).", "rev-vdW-DF2 single point on a slab in VASP, with Bader's charges by critic2, 5 runs (60 atoms): 460 to 746 s each on 16 vCPUs (AMD EPYC).", "RPBE, BEEF-vdW and r²SCAN+rVV10 single points on a slab in VASP, 5 runs (60 atoms): 2,293 to 4,769 s each on 16 vCPUs (AMD EPYC, Intel Xeon).", "rev-vdW-DF2 test for spin in VASP, 5 runs (60 atoms): 5,322 to 9,083 s each on 16 vCPUs (AMD EPYC, Intel Xeon)."]}